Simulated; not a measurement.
{"formula": "PrAlO3", "space_group": "Pm-3m", "property": "Seebeck coefficient against doping and temperature", "of": {"carriers": "holes"}, "method": {"name": "Boltzmann equation at a constant relaxation time, on HSE06's bands without spin–orbit coupling, as our own script fitted them to its levels and r²SCAN's", "program": "Our DFT code and BoltzTraP2 26.3.1", "known_error": "In our only tests with gaps over 1 eV in r²SCAN, on three oxides and TiCoSb, whose gaps reach 2.2 eV, it fell short of all 14 measured coefficients, typically by a third. Those tests were with spin–orbit coupling."}, "notes": ["BoltzTraP2 interpolated the bands from 92 k-points that symmetry leaves distinct, and misses further points near the edges by about 1 meV.", "Each mass is that of one parabolic band with as many holes and the same conductivity or Seebeck coefficient.", "While one sign of carrier conducts, the coefficient depends on how the relaxation time changes with energy, and not on its length. The second set of values has scattering in proportion to the density of states, which in doped crystals missed measurements by more, nearly always falling short, and sometimes had the wrong sign.", "Doping only moves the Fermi level in the static crystal's bands, which is crude at 10²¹ per cm³. Phonon drag and polarons are left out, and whether the crystal can be so doped or so heated isn't calculated.", "The remaining notes are on the crystal's structure and ground state.", "A real form can lie above another if it is made at high pressure or temperature. DFT can also misrank two forms, as r²SCAN puts rutile above anatase, and hcp Co above bcc.", "Pr is calculated as trivalent, with its 4f electrons held in the core, so their moment and levels are left out. Its PAW file is pslibrary's, regenerated with an added f projector that was set by agreement with VASP.", "Pr's filled 4f level can really lie above the anions' bands, and narrow the gap greatly.", "The gap in r²SCAN is usually too narrow, unless a real 4f level lies inside it."], "caution": "Some of these results are doubtful; see the notes after them.", "values": {"net_doping_per_cm3": [1e+18, 1e+19, 1e+20, 1e+21], "seebeck_coefficient_microvolt_per_K": {"300 K": [633, 435, 243, 89], "600 K": [732, 534, 338, 161], "900 K": [796, 598, 400, 215]}, "seebeck_coefficient_with_scattering_by_density_of_states_microvolt_per_K": {"300 K": [578, 381, 193, 52], "600 K": [670, 472, 277, 104], "900 K": [725, 527, 330, 147]}, "conductivity_over_relaxation_time_1e18_per_ohm_m_s": {"300 K": [0.019, 0.19, 1.9, 19], "600 K": [0.019, 0.19, 1.8, 18], "900 K": [0.018, 0.18, 1.8, 17]}, "fermi_level_below_the_valence_band_top_eV": {"300 K": [-0.12, -0.06, 0.0, 0.11], "600 K": [-0.31, -0.19, -0.06, 0.09], "900 K": [-0.51, -0.34, -0.15, 0.05]}, "conductivity_mass_in_electron_masses": {"300 K": [1.5, 1.5, 1.5, 1.5], "600 K": [1.5, 1.5, 1.5, 1.6], "900 K": [1.6, 1.6, 1.6, 1.6]}, "seebeck_mass_in_electron_masses": {"300 K": [2.9, 3.0, 3.0, 3.2], "600 K": [3.2, 3.2, 3.2, 3.4], "900 K": [3.5, 3.5, 3.5, 3.6]}, "highest_power_factor_over_relaxation_time_1e10_W_per_m_K2_s": {"300 K": 15, "600 K": 46, "900 K": 79}, "doping_at_that_power_factor_per_cm3": {"300 K": 6e+20, "600 K": 1e+21, "900 K": 1e+21}, "seebeck_coefficient_at_that_power_factor_microvolt_per_K": {"300 K": 120, "600 K": 161, "900 K": 215}, "gap_of_these_bands_eV": 4.34}, "structure": {"cell": {"a": 3.765}, "sites": [["Pr", "1a", 0, 0, 0], ["Al", "1b", 0.5, 0.5, 0.5], ["O", "3c", 0, 0.5, 0.5]], "relaxed_in": "r²SCAN", "starting_structure": "a calculated one from the Materials Project"}, "ground_state": {"method": "r²SCAN", "program": "our DFT code", "energy_above_hull_meV_per_atom": 12, "magnetic_order_without_4f_moments": "none"}, "notes_on_the_results": {"notes": ["The bands are r²SCAN's, corrected by a fit to HSE06's own levels at 58 k-points. Near the edges the fit misses a point that is left out of it by about 1 meV, on average.", "The bands have a gap of 4.34 eV, against a gap of 3.39 eV in r²SCAN. The 4f electrons of Pr are held in the core. That leaves out their moments, which would scatter the carriers, and their levels, which may lie in the gap and trap them.", "Within 0.3 eV of their top, the valence bands have maxima at R (one valley, shared by 3 bands). Valleys with a barrier of under 15 meV between them count as one.", "These bands leave out spin–orbit coupling, which our DFT code can't give with the PAW files that we made to hold 4f in the core. It would change the coefficient wherever it splits or moves a band's edge, and may well split the holes', which several bands share. In VASP's r²SCAN, the bands have a gap of 3.41 eV with it, and a gap of 3.42 eV without.", "The highest power factor is sought among the dopings of 10¹⁷ to 10²¹ per cm³ that give the coefficient the carriers' own sign, and leave the Fermi level within 0.5 eV of the gap. At 600 and 900 K it is still rising at one of those limits.", "The remaining notes are on the crystal's structure and ground state.", "The crystal lies 12 meV per atom above another structure of this formula, one from the Materials Project in space group R-3c."]}, "run_times": {"this_property": ["Our DFT code, r²SCAN single point with band energies, 4 runs (5 atoms, 256 k-points): from 5 s (bands at 10 k-points) to 7 s (bands at 17 k-points) on 4 vCPUs (Intel Xeon), summing to 24 s.", "Gaussian-process model of a hybrid's correction to the bands, 3 runs: 1 s each on 4 vCPUs (Intel Xeon), summing to 3 s.", "Our DFT code, HSE06 single point with band energies, 2 runs (5 atoms, 5×5×5 k-mesh, light settings): 45 s (bands at 28 k-points) and 48 s (bands at 20 k-points) on 16 vCPUs (Intel Xeon).", "BoltzTraP2, band interpolation and Boltzmann transport (5 atoms, 5 bands, 92 irreducible k-points): 6 s on 4 vCPUs (Intel Xeon).", "BoltzTraP2, band interpolation and search for valleys (5 atoms, 5 bands, 92 irreducible k-points): 3 s on 4 vCPUs (Intel Xeon).", "Together these used 27 vCPU-minutes."]}}